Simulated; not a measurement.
{"formula": "ZrCo5P2", "space_group": "Immm", "property": "relaxed structure and formation energy", "method": {"name": "r²SCAN", "program": "dft", "known_error": "On magnetic metals in our tests, it missed measured formation enthalpies by 0.08 eV per atom and volumes by 2% on average. Its competing phases and elements may have used any of our builds. Put on one zero, their energies agreed within 0.13 meV per atom in nine of ten, but about one magnetic run in fifty ended in another state."}, "notes": ["A learned potential took the relaxation's first steps, and DFT finished it. No distortion of lower symmetry was looked for, except any that an order of spins or orbitals brings, so the crystal may be unstable against one.", "The hull is built from a list of measured and predicted phases of these elements, in the same method. Most of those were relaxed by a learned potential and then loosely by DFT, which in a few left the potential's cell as it was.", "In our tests the cohesive energies of 22 transition metals missed by 0.4 eV per atom on average, and a compound carries its elements' errors in proportion.", "The states at the Fermi level are averaged over about 0.1 eV.", "A label such as Co1 counts that element's sites, in the structure's order.", "The formation energy is relative to ω-Zr (lower in r²SCAN than its usual form), ferromagnetic fcc Co (lower in r²SCAN than its usual form) and black P (measured enthalpies usually start from red P or else from white P, which lies higher).", "Our list of phases has no other structure of this formula, so none was compared.", "r²SCAN puts the magnetic metals Cr, Fe and Co too low in energy beside many of their compounds, so one that has been made can seem unstable, most of all where that element is among its competing phases. In our tests, the formation energies of CoSb, Co₂P, Zr₂Co, HfCo₂, FeGe, FeSi and Cr₃Si lay about 0.1 to 0.2 eV per atom above measured ones, but those of Pt's alloys with Cr or Fe (CrPt₃, FePt, FePt₃ and Fe₃Pt) lay about as far below.", "r²SCAN can give a metal moments that are too large, or that the real one lacks, and can choose the wrong order."], "values": {"formation_energy_eV_per_atom": -0.522, "energy_above_hull_meV_per_atom": 146, "cohesive_energy_eV_per_atom": 5.03, "band_gap_eV": 0.0, "states_at_fermi_level_per_eV_per_atom": 0.51, "unenhanced_sommerfeld_coefficient_mJ_per_K2_per_mol_of_atoms": 1.2, "density_g_per_cm3": 7.92, "volume_Å3_per_atom": 11.74, "magnetic_order": "antiferromagnetic", "kind_of_order_is_decided_in_this_method": true, "net_moment_μB_per_formula_unit": 0.0, "dimensions_of_bonding": 3, "is_polar": false, "nearest_neighbours_Å": {"Co–P": 2.13, "Zr–P": 2.77}, "neighbours": {"Zr": "4 P at 2.77 Å, 14 Co (8 at 2.89, 2 at 3.15 and 4 at 3.26 Å) and 2 Zr at 3.49 Å", "Co1": "2 P at 2.13 Å (180° apart), 8 Co at 2.47 Å and 2 Zr at 3.15 Å", "Co2": "3 P (1 at 2.13 and 2 at 2.30 Å), 6 Co at 2.43 to 2.58 Å and 3 Zr (2 at 2.89 and 1 at 3.26 Å)", "P": "7 Co (3 at 2.13 and 4 at 2.30 Å) and 2 Zr at 2.77 Å"}, "lowest_mixture_of_other_formulas": [{"formula": "Zr5Co19P12", "space_group": "P-62m", "share_of_atoms": 0.5, "formation_energy_eV_per_atom": -0.844, "structure_is_from": "the Materials Project"}, {"formula": "Zr2Co4P3", "space_group": "P-62m", "share_of_atoms": 0.25, "formation_energy_eV_per_atom": -0.986, "structure_is_from": "the Materials Project"}, {"formula": "Co", "share_of_atoms": 0.25}], "energy_above_that_mixture_meV_per_atom": 146}, "structure": {"cell": {"a": 3.488, "b": 6.292, "c": 8.56}, "sites": [["Zr", "2a", 0, 0, 0], ["Co", "2d", 0.5, 0, 0.5], ["Co", "8l", 0, 0.1933, 0.3533], ["P", "4j", 0.5, 0, 0.2508]], "relaxed_in": "r²SCAN", "before_relaxation": {"source": "a calculated one from the Alexandria database", "space_group": "Immm", "cell": {"a": 3.517, "b": 6.345, "c": 8.614}, "sites": [["Zr", "2a", 0, 0, 0], ["Co", "2d", 0.5, 0, 0.5], ["Co", "8l", 0, 0.1936, 0.3536], ["P", "4j", 0.5, 0, 0.2509]]}}, "notes_on_the_results": {"notes": ["Through its 4 P, Zr shares edges with 2 Zr and 4 Co, and corners with 20 Co. Through its 2 P, Co1 shares corners with 4 Zr and 12 Co (Co–P–Co 68 to 115°). Through its 3 P, Co2 shares edges with 1 Zr and 3 Co, and corners with 4 Zr and 12 Co (Co–P–Co 68 to 135°)."]}, "run_times": {"relaxation_and_ground_state": ["The learned potential PET-OMat, first guess at the structure, which DFT may not use (8 atoms): 9 s on 4 vCPUs (AMD EPYC).", "r²SCAN single point, 14 runs: from 7 s (8 atoms, 128 k-points, spin-polarised) to 43 s (16 atoms, 160 k-points, spin-polarised, light settings) on 4 vCPUs (AMD EPYC), summing to 4.9 min.", "r²SCAN single point, 8 runs (spin-polarised): from 14 s (16 atoms, 180 k-points, light settings) to 28 s (8 atoms, 1,152 k-points) on 16 vCPUs (AMD EPYC), summing to 2.7 min.", "r²SCAN relaxation, 4 runs (spin-polarised, 6 steps): from 9 s (8 atoms, 432 k-points) to 23 s (16 atoms, 216 k-points) on 16 vCPUs (AMD EPYC), summing to 67 s.", "r²SCAN single point with band energies (16 atoms, 540 k-points, bands at 224 k-points, spin-polarised): 35 s on 16 vCPUs (AMD EPYC).", "Together these used 91 vCPU-minutes."]}}